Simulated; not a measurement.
{"formula": "C12H17IO3", "space_group": "P2_1", "property": "refractive index and optical absorption", "method": {"name": "r²SCAN+rVV10 by independent particles, moved to HSE06's gap, without excitons, local fields, phonons or spin–orbit coupling", "program": "dft", "known_error": "In our tests on three crystals of molecules or rare-gas atoms the refractive index was 6 to 9% too high, partly because their relaxed cells are denser than the measured ones."}, "notes": ["Local fields, which are strong in a molecule or a molecular ion, would lower the index most along its bonds, and can halve the birefringence, though they hardly changed a carbonate's. If p, d or f levels of I form a band edge, spin–orbit coupling mixes them, which can brighten a weak or forbidden transition, though not one that parity forbids, and can shrink the spread between polarisations.", "The onsets rest on HSE06's gap, which is too narrow in such crystals, and leave out excitons, which lower a real edge and so take back much of that error, or reverse it. In our two tests, that gap lay 0.3 and 0.4 eV above the measured edge of absorption.", "Coordinates of k are in the reciprocal axes of the conventional cell.", "The remaining notes are on the crystal's structure and ground state.", "In a crystal of molecules, the gap in r²SCAN+rVV10 was typically 35 to 45% narrower than by G₀W₀ in our tests."], "caution": "Some of these results are doubtful; see the notes after them.", "values": {"refractive_index_at_long_wavelengths": 1.67, "electronic_permittivity": 2.79, "refractive_index_at_589_nm": 1.7, "refractive_index_at_589_nm_by_polarisation": {"nearly perpendicular to the bc plane": 1.64, "along b": 1.67, "at 7° from c": 1.78}, "birefringence_at_long_wavelengths": 0.129, "birefringence_at_589_nm": 0.143, "abbe_number": 38, "onset_of_direct_absorption_at_1_per_μm_eV": 4.75, "onset_above_band_gap_eV": 0.16, "onset_of_direct_absorption_at_10_per_μm_eV": 5.51, "direct_absorption_at_589_nm_per_μm": 0, "efficiency_of_an_ideal_solar_cell_0.5_μm_thick_by_direct_absorption_percent": 0.0}, "structure": {"cell": {"a": 6.546, "b": 9.115, "c": 11.131, "beta": 106.97}, "sites": [["C", "2a", -0.0073, 0.0022, 0.2499], ["C", "2a", 0.0575, 0.3491, 0.803], ["C", "2a", 0.1778, 0.9893, 0.6896], ["C", "2a", 0.1779, 0.9051, 0.4727], ["C", "2a", 0.197, 0.5761, 0.7234], ["C", "2a", 0.1935, 1, 0.3616], ["C", "2a", 0.2772, 0.9802, 0.8121], ["C", "2a", 0.294, 0.1476, 0.5373], ["C", "2a", 0.2926, 0.9944, 0.5907], ["C", "2a", 0.3693, 0.521, 0.2274], ["C", "2a", 0.4696, 0.4497, 0.3539], ["C", "2a", 0.486, 0.4773, 0.1327], ["H", "2a", 0.0043, 0.9908, 0.6556], ["H", "2a", 0.0114, 0.8885, 0.4696], ["H", "2a", 0.1072, 0.2813, 0.7355], ["H", "2a", 0.0799, 0.7977, 0.1774], ["H", "2a", 0.1629, 0.6897, 0.6939], ["H", "2a", 0.1899, 0.3514, 0.8893], ["H", "2a", 0.1818, 0.9721, 0.877], ["H", "2a", 0.2016, 0.4883, 0.1943], ["H", "2a", 0.2405, 0.5158, 0.6496], ["H", "2a", 0.25, 0.7974, 0.4707], ["H", "2a", 0.3351, 0.5742, 0.8069], ["H", "2a", 0.3308, 0.9677, 0.3308], ["H", "2a", 0.3522, 0.4081, 0.4939], ["H", "2a", 0.3748, 0.6401, 0.2396], ["H", "2a", 0.4382, 0.3661, 0.097], ["H", "2a", 0.4385, 0.5491, 0.0503], ["H", "2a", 0.4665, 0.33, 0.3424], ["O", "2a", 0.2364, 0.1474, 0.4123], ["O", "2a", 0.3444, 0.2615, 0.5954], ["O", "2a", 0.3532, 0.4911, 0.4383], ["I", "2a", 0.0742, 0.1368, 0.1022]], "relaxed_in": "r²SCAN+rVV10", "starting_structure": "a measured one from the Crystallography Open Database"}, "ground_state": {"method": "r²SCAN+rVV10", "program": "dft", "energy_above_hull_meV_per_atom": 152, "magnetic_order": "none"}, "notes_on_the_results": {"notes": ["Every transition is moved up by 0.91 eV, which makes the least direct gap 4.62 eV, as in HSE06. The band gap in HSE06 is 4.59 eV, and without phonons nothing is absorbed between the two.", "The transition across r²SCAN+rVV10's least direct gap, at the zone-boundary point k = (0.5, 0, 0), is weak: its Kane energy 2|p|²/m is 0.09 eV, as a mean over polarisations. The first transition at that point whose mean Kane energy is 1 eV or more lies 1.74 eV higher.", "Some polarisation reaches 1 per μm at 4.65 eV, and at 4.97 eV all of them do, a spread of 0.32 eV. The first polarisation lies at 35° from c and the last perpendicular to the bc plane, 55° apart.", "Up to 12 eV, the mean ε₂, smoothed by 0.1 eV, has peaks of 0.71 at 5.6 eV and 4.7 at 6.6 eV.", "Spin–orbit coupling, which is left out, narrows the least direct gap by 0.08 eV, and may move the onsets by as much."]}, "run_times": {"this_property": ["HSE06 single point with band energies (66 atoms, 12 k-points, bands at 6 k-points): 37 s on 16 vCPUs (Intel Xeon).", "r²SCAN+rVV10 single point with independent-particle optics (66 atoms, 36 k-points, 256 bands, k·p interpolation between the k-points): 2.2 min on 16 vCPUs (Intel Xeon).", "r²SCAN+rVV10 single point with independent-particle optics (66 atoms, 36 k-points, 1 k-point for the optics, 99 empty bands): 60 s on 16 vCPUs (Intel Xeon).", "Together these used 61 vCPU-minutes."]}}